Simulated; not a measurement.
{"property": "XPS core-level shifts at a defect", "host": "monoclinic HfO₂", "formula": "HfO2", "space_group": "P2_1/c", "defect": "Ba on a site of Hf next to N on a site of O", "symbol": "Ba_Hf–N_O(+3)", "charge": 3, "series": ["Core-level shifts of Ba in monoclinic HfO₂", "Core-level shifts of the host's atoms around a guest on a site of Hf next to N on a site of O in monoclinic HfO₂"], "method": "Every value is calculated by DFT, and not measured, in the plane-wave PAW program VASP 6.6.1. The cell has 144 sites, on a lattice from r²SCAN in our DFT code, with one mean-value k-point, a cutoff of 410 eV and the PAW files Ba_sv, Hf_sv_GW, N and O. The start is the lowest state of this charge in an earlier search of many sites, shapes and spins, in r²SCAN and HSE06. Its relaxation is in the meta-GGA r²SCAN, as a closed shell. That state's bonds, charges and core levels are used to choose at most three atoms, within 5.5 Å of the defect. On that structure, r²SCAN, the screened hybrid HSE06 and the GGA PBEsol give each one's binding energy as the difference of two total energies (ΔSCF), without and with a whole core hole. Its electron leaves the cell, the valence electrons relax, and the atoms and the other core electrons are held. The hole has no spin, and there is no spin–orbit coupling. Such an energy holds a constant of the PAW file, so only its shift is given, from a reference in the same supercell. Our own code aligns each cell with the perfect one by its far atoms' core levels, and takes out the potential of a charged defect's images, as Kumagai and Oba's point charges (Phys. Rev. B 89, 195205) in the crystal's calculated static permittivity. Bader charges are from critic2, with the smooth valence density summed in the whole density's basins, so they can differ from all-electron ones. The warm-ups start from neutral atoms' density, which in a charged cell draws a harmless warning from VASP's mixer (BRMIX).", "definitions": "A positive shift is to a higher binding energy. It's that between two peaks of one sample, with one Fermi level, in the limit of few defects. A defect that moves the Fermi level also moves all the peaks together, which isn't counted. A charged defect's own potential is counted, with no screening by free carriers or by a nearby defect of the other sign. The initial-state part is from the Kohn–Sham core level in the ground state, and the screening part is the rest, which is negative where the electrons screen the hole better than at the reference. The final state is the one that an SCF with a closed shell reached, and there are no satellites, widths or intensities. Few atoms lie beside a dilute defect, so a shift doesn't show that its peak could be seen. A small v is a vacancy.", "lab_check": "This method missed its lab check, whose mark was a mean miss of 25%. On 36 shifts of a host's atom with one or two known bonds changed, r²SCAN's mean miss was 0.63 eV, or 56% of the measured shifts' mean size (59% in HSE06 and 52% in PBEsol). Of the 34 that were measured at 0.3 eV or more, it gave 33 the right sign and 1 almost no shift, but it gave the smaller shift of Si–H in silicon the wrong sign. All are lines of O, C, Si, Ge or As, so no metal's line was checked, and none was measured at a lone defect in a bulk crystal. They are of the same bond at a surface, at an interface or in a film, where its strain, screening and charge differ. Our shift was too large in 13 of the 14 where our defect was charged (mostly O–H), and too small in 15 of the 22 where it was neutral. On 6 shifts between two forms of a guest, mostly in heavily doped or implanted samples, r²SCAN's mean miss was 2.55 eV (89%), with every sign right. Most of that miss is from two shifts in SiO₂ between forms of opposite charge, which it made about 2.5 times too large.", "known_error": "In our tests in r²SCAN, a cell about twice as large moved 35 shifts at 16 charged defects by a mean 0.02 eV (1.5% of their mean size) and at most 0.08, and 12 shifts at 6 neutral ones by a mean 0.04 eV (6%) and at most 0.15, at a deep defect in silicon. A cutoff of 600 eV with harder PAW files for the light elements moved 20 shifts by a mean 0.01 eV (0.7%). Like atoms' core levels in the perfect cells differ by up to 0.04 eV, and mostly by under 0.01, so a shift of under 0.1 eV means little. Searching 61 defects again, with three times the random moves, found a lower state at 7 of their 183 stable charges (4%).", "lines": [{"line": "Ba 3d", "atom": "Ba1", "which": "the defect's own Ba", "neighbours_in_r²SCAN": "9 O at 2.31 to 3.19 Å and 1 N at 2.82 Å", "Bader_charge_in_r²SCAN_e": 1.57, "against": "the line of Ba_Hf(-2) in the same crystal", "shift_eV": {"r²SCAN": 3.15, "HSE06": 3.25, "PBEsol": 2.97}, "agreement_between_methods": "The three methods agree on the sign. They span 0.28 eV, or 9% of their mean size.", "parts_in_r²SCAN_eV": {"initial_state": 3.24, "screening": -0.09}, "alignment_and_images_included_in_r²SCAN_eV": 0.94, "reference_sites_in_r²SCAN": [{"neighbours": "7 O at 2.36 to 2.61 Å", "Bader_charge_e": 1.56}]}, {"line": "N 1s", "atom": "N2", "which": "the defect's own N", "neighbours_in_r²SCAN": "2 O at 1.26 to 1.29 Å, 2 Hf at 2.24 to 2.91 Å and 1 Ba at 2.82 Å", "Bader_charge_in_r²SCAN_e": 0.53, "against": "the line of N_O(-1) in the same crystal", "no_value": {"r²SCAN": "With the core hole, the far atoms feel about half of the usual charge or less, by a rough test of ours. So unless a filled defect level is only polarised, the valence band may have given the defect much of an electron, leaving a hole spread over the cell, whose energy this cell can't give."}}, {"line": "O 1s", "atom": "O3", "which": "the O whose bonds the defect changes most, or one of several such, which is on or near a site of its own, 1.3 Å from the nearest part of the defect", "neighbours_in_r²SCAN": "1 N at 1.26 Å, 2 Hf at 2.21 to 2.66 Å and 1 Ba at 2.50 Å", "Bader_charge_in_r²SCAN_e": -0.73, "against": "the line of O on the same kind of site in the perfect crystal", "note": "With the hole the lowest empty level lies only 0.04 eV in r²SCAN and 0.03 eV in PBEsol above the highest filled one, at this k-point, and the far atoms feel only part of the charge that they do of a hole in the perfect crystal (67% in r²SCAN and 69% in PBEsol). So some charge may have fallen towards that hole, or another final state may lie close by, and this shift is less sure.", "shift_eV": {"r²SCAN": 4.53, "HSE06": 4.95, "PBEsol": 4.27}, "shift_from_the_mean_line_of_all_its_sites_eV": {"r²SCAN": 4.28, "HSE06": 4.69, "PBEsol": 4.03}, "agreement_between_methods": "The three methods agree on the sign. They span 0.68 eV, or 15% of their mean size.", "parts_in_r²SCAN_eV": {"initial_state": 4.64, "screening": -0.11}, "alignment_and_images_included_in_r²SCAN_eV": 0.55, "reference_sites_in_r²SCAN": [{"share": 0.5, "neighbours": "4 Hf at 2.14 to 2.25 Å", "Bader_charge_e": -1.35, "shift_from_the_mean_eV": 0.24}, {"is_this_atom's": true, "share": 0.5, "neighbours": "3 Hf at 2.04 to 2.14 Å", "Bader_charge_e": -1.29, "shift_from_the_mean_eV": -0.24}]}], "structure_in_r²SCAN": {"shape": "One Ba lies 0.97 Å from a 7-fold site of Hf, with 9 O at 2.31 to 3.19 Å and 1 N at 2.82 Å. One N lies between the sites, with 2 O at 1.26 to 1.29 Å, 2 Hf at 2.24 to 2.91 Å and 1 Ba at 2.82 Å. A 3-fold site of O is empty, 1.23 Å from the Ba and 3.17 Å from the N. Those two atoms are 2.82 Å apart. The empty site of O is of kind 2 of 2, which has 3 Hf at 2.04 to 2.14 Å in the perfect crystal.", "largest_force_eV_per_Å": 0.04, "triplet_above_the_closed_shell_at_this_structure_and_k_point_eV": 1.59, "nearest_and_most_shifted_atoms": {"columns": "atom, x, y and z (Å from the defect's middle), Bader charge (e), and initial-state shift (eV; Ba 3d, Hf 4f, N 1s and O 1s) from its own site in the perfect crystal, or for one of the defect's own atoms from its reference", "rows": ["Ba1 -0.404 -0.745 -0.518 +1.57 +3.24", "N2 -0.298 1.832 0.618 +0.53 +9.42", "O3 0.133 1.701 -0.563 -0.73 +4.64", "O4 0.040 0.911 1.452 -0.74 +4.60", "O5 2.742 -1.581 0.671 -1.37 +1.40", "Hf6 -1.633 2.301 2.355 +2.63 +0.57", "O7 -1.897 -1.712 -1.991 -1.32 +0.17", "O8 -2.600 1.181 0.768 -1.28 +0.26", "Hf9 2.066 -2.863 -0.958 +2.58 +0.81", "Hf10 1.703 -0.448 2.003 +2.56 +0.95", "O11 -2.248 -1.706 0.854 -1.33 +0.19", "O12 0.198 3.312 2.589 -1.27 +0.47", "O13 1.048 -1.824 -2.511 -1.34 +0.84", "O14 0.238 -1.764 2.315 -1.31 +1.11", "O15 0.759 4.118 -0.084 -1.28 +0.52", "O16 0.130 -3.518 -0.974 -1.32 +0.84", "O17 2.648 -1.509 3.442 -1.33 +1.08", "O18 2.995 -4.201 -2.069 -1.31 +1.09", "O19 3.524 3.744 -1.793 -1.32 +0.86"]}, "references": {"Ba_Hf(-2)": "One Ba lies on a 7-fold site of Hf, with 7 O at 2.36 to 2.61 Å.", "N_O(-1)": "One N lies on a 4-fold site of O, with 4 Hf at 2.10 to 2.17 Å and 4 O at 2.57 to 2.70 Å. The site of O that holds N is of kind 1 of 2, which has 4 Hf at 2.14 to 2.25 Å in the perfect crystal."}, "primitive_cell_Å": ["5.1136 0.0000 -0.0068", "0.0000 5.1816 0.0000", "-0.8647 0.0000 5.2237"], "supercell_matrix": [[-1, 2, -1], [1, 2, 1], [2, -1, -1]], "nearest_image_Å": 12.4}, "run_times": ["r²SCAN relaxation in VASP, with core levels and a triplet's single point, 3 runs (144 atoms): 472 to 2,510 s each on 16 vCPUs (AMD EPYC, Intel Xeon).", "r²SCAN relaxation of the perfect cell in VASP, with core levels and Bader charges (144 atoms): 341 s on 16 vCPUs (AMD EPYC).", "r²SCAN single point in VASP, and its Bader charges in critic2, 4 runs (144 atoms): 243 to 318 s each on 16 vCPUs (AMD EPYC, Intel Xeon).", "r²SCAN single points without a core hole and with each, in VASP, from a semilocal warm-up, 4 runs (144 atoms): 404 to 3,009 s each on 16 vCPUs (AMD EPYC, Intel Xeon).", "HSE06 single point without a core hole, in VASP, from a semilocal warm-up, 3 runs (144 atoms): 1,096 to 2,671 s each on 16 vCPUs (AMD EPYC, Intel Xeon).", "HSE06 single point with a core hole, in VASP, from a semilocal warm-up, 5 runs (144 atoms): 1,254 to 2,184 s each on 16 vCPUs (AMD EPYC, Intel Xeon).", "PBEsol single points without a core hole and with each, in VASP, from a semilocal warm-up, 3 runs (144 atoms): 282 to 786 s each on 16 vCPUs (AMD EPYC, Intel Xeon).", "PBEsol single point without a core hole, in VASP, from a semilocal warm-up (144 atoms): 222 s on 16 vCPUs (AMD EPYC)."]}